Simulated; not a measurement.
{"reaction": "SiMe3(Me-amd) → SiMe3 + Me-amd", "what": "Loss of Me-amd from (N,N'-dimethylacetamidinato)trimethylsilane as a radical, in the gas", "ligands": {"Me": "methyl", "Me-amd": "N,N'-dimethylacetamidinato"}, "about": "Each species is calculated as one uncharged molecule in vacuum, in its lowest form found, whatever its form in a real solid, liquid or vapour. Molecules are chosen to fill series, and some have never been made.", "series": ["Loss of Me-amd from MMe3(Me-amd) as a radical, in the gas", "Loss of X from SiMe3X as a radical, in the gas", "Loss of Me-amd from Si(Me-amd)Z3 as a radical, in the gas"], "method": {"program": "The DFT code, in Gaussian basis sets, with all electrons and scalar relativity (X2C).", "structures": "Shapes, conformers and spins were searched with the learned potential OrbMol-v2. The lowest few of each spin were then relaxed in PBE0-D3(BJ), which also gave the harmonic vibrations. That used x2c-TZVPPall on C and H, and the energies' basis on other atoms.", "energies": "Single points on those structures, each with a search for lower electronic states, in x2c-TZVPPall (quadruple zeta from K on) with added diffuse functions, and with no counterpoise correction. Open shells are unrestricted, and so is a singlet where that lowers it. Each species has the spin that is lowest in ωB97M-V, which is the main method. ωB97M(2) is a double hybrid.", "CCSD(T)": "On restricted Hartree–Fock orbitals, in x2c-TZVPPall, plus MP2's change on going to x2c-QZVPPall with added diffuse functions. Hf to Hg instead have cc-pwCVTZ-PP and cc-pwCVQZ-PP, with core potentials. The valence is correlated, with any shells just under it, and the rest is frozen. It isn't extrapolated to a complete basis. Where CCSD(T)'s reference wasn't Hartree–Fock's lowest determinant, both runs of MP2 kept that reference, by maximum overlap. ", "thermal_terms": "An ideal gas at 1 bar, of rigid rotors with PBE0-D3(BJ)'s unscaled harmonic vibrations. The entropy of modes under about 100 cm⁻¹ is damped by Grimme's formula. Only one conformer counts, so entropies and free energies of floppy molecules are rough. All the methods share these terms, and the spin–orbit shift.", "charges_and_bond_orders": "Intrinsic charges and spin populations come from the DFT code's own form of intrinsic atomic orbitals, and bond orders are Wiberg–Mayer indices in similar orbitals.", "spin_orbit_coupling": "Only degenerate radicals' first-order lowering is counted, from their PBE0 orbitals, or for a free atom from the DFT code's built-in PBE atom."}, "check_against_measurements": "This reaction counts as unchecked, as the check had too few cases like it. On 36 measured main-group bond enthalpies (nearly all to H, halogens or alkyls, and none of them to Ga or In), ωB97M-V is off by a mean of 10 kJ/mol (3.1%), and passes the marks that were set beforehand.", "check_of_the_search": "Of 139 random reactions that were searched again, with 2.5 times the effort and other random starts, 0 of 263 species and 2 of 32 saddles came out over 4 kJ/mol lower. The largest fall in a barrier was 41 kJ/mol (13%). The reaction enthalpies moved by a mean of 0.1 kJ/mol (0.04%). That leaves out 1 whose repeat hadn't ended.", "doubts": ["Some of these results are doubtful; see the notes after them."], "products_less_reactants": {"enthalpy_at_298_K_kJ_per_mol": {"ωB97M-V": 407.1, "PBE0-D3(BJ)": 377.1, "r²SCAN-D4": 363.1, "ωB97M(2)": 407.6, "CCSD(T)": 401.4}, "agreement": "The 5 values agree on its sign. They span 44 kJ/mol, or 11% of ωB97M-V's.", "its_parts_kJ_per_mol": {"ωB97M-V electronic energy": 422.2, "spin–orbit shift": 0.0, "PBE0-D3(BJ) zero-point energy": -16.3, "heating to 298 K": 1.2}, "PBE0-D3(BJ)_entropy_at_298_K_J_per_mol_K": 192, "ωB97M-V_Gibbs_energy_at_1_bar_kJ_per_mol": {"298 K": 350, "500 K": 308, "700 K": 267}, "D3(BJ)_dispersion's_part_of_PBE0's_value_kJ_per_mol": 20.8}, "the_broken_bond_in_PBE0-D3(BJ)": {"ligand": "Me-amd", "binds": "by 1 of its 2 possible donor atoms", "distances_Å": {"Si–N": [1.779, 2.77]}, "sum_of_those_bonds'_orders": 0.81, "relaxed_force_constant_N_per_m": 331, "ligand's_intrinsic_charge_e": -0.38, "ligand's_Bader_charge_e": -0.8, "electronic_energy_to_part_the_unrelaxed_fragments_kJ_per_mol": 422, "their_relaxation_afterwards_kJ_per_mol": {"the rest": -3, "the ligand": -28}}, "ceilings_on_the_rate": {"method": "A rough ceiling, as no path was searched: the equilibrium constant, times the rate at which the two products would rejoin if every collision of hard spheres 5 Å across did so, and at most kT/h. A barrier to rejoining, a change of spin or the need to line up makes the real rate lower, perhaps by powers of ten. It's the forward rate alone, in the high-pressure limit, so a small molecule at a reactor's pressure can be far slower, and a surface far faster. The rates aren't checked against measurements, and an error of 10 kJ/mol changes one 8-fold at 300 °C. The methods share their entropies, whose error can be tenfold too, and isn't in the spread.", "200 °C": {"log10_of_the_rate_per_s": {"ωB97M-V": -24.9, "PBE0-D3(BJ)": -21.6, "r²SCAN-D4": -20.0, "ωB97M(2)": -24.9, "CCSD(T)": -24.2}, "spread_across_methods_in_powers_of_ten": 4.9, "in_ωB97M-V": {"set_by": "the products' parting", "ΔH_kJ_per_mol": 406, "log10_of_the_prefactor_of_exp(−ΔH/RT)_per_s": 19.9}}, "300 °C": {"log10_of_the_rate_per_s": {"ωB97M-V": -17.0, "PBE0-D3(BJ)": -14.3, "r²SCAN-D4": -13.0, "ωB97M(2)": -17.0, "CCSD(T)": -16.5}, "spread_across_methods_in_powers_of_ten": 4.1, "in_ωB97M-V": {"set_by": "the products' parting", "ΔH_kJ_per_mol": 405, "log10_of_the_prefactor_of_exp(−ΔH/RT)_per_s": 19.9}}, "400 °C": {"log10_of_the_rate_per_s": {"ωB97M-V": -11.4, "PBE0-D3(BJ)": -9.1, "r²SCAN-D4": -8.0, "ωB97M(2)": -11.5, "CCSD(T)": -11.0}, "spread_across_methods_in_powers_of_ten": 3.5, "in_ωB97M-V": {"set_by": "the products' parting", "ΔH_kJ_per_mol": 404, "log10_of_the_prefactor_of_exp(−ΔH/RT)_per_s": 19.9}}}, "species": [{"species": "SiMe3(Me-amd)", "name": "(N,N'-dimethylacetamidinato)trimethylsilane", "formula": "C7H18N2Si", "spin": "singlet", "starts_relaxed": {"by the learned potential": 32, "by DFT, until clearly higher": 2}, "in_PBE0-D3(BJ)": {"bonds_to_the_centre": [{"ligand": "Me", "count": 2, "distances_Å": {"Si–C": 1.868}, "bond_order": 0.88, "relaxed_force_constant_N_per_m": 287, "ligand's_intrinsic_charge_e": -0.29}, {"ligand": "Me", "count": 1, "distances_Å": {"Si–C": 1.88}, "bond_order": 0.87, "relaxed_force_constant_N_per_m": 274, "ligand's_intrinsic_charge_e": -0.31}, {"ligand": "Me-amd", "count": 1, "binds": "by 1 of its 2 possible donor atoms", "distances_Å": {"Si–N": [1.779, 2.77]}, "sum_of_those_bonds'_orders": 0.81, "relaxed_force_constant_N_per_m": 331, "ligand's_intrinsic_charge_e": -0.38}], "angles_degrees": {"C–Si–C": [107, 112], "C–Si–N": [106, 112]}, "centre's_charge_e": {"intrinsic": 1.28, "Bader": 2.92}, "dipole_moment_D": 2.16, "highest_filled_level_eV": -6.0, "orbital_gap_eV": 5.69, "zero_point_energy_kJ_per_mol": 637.9, "entropy_at_298_K_J_per_mol_K": 506, "strongest_harmonic_infrared_bands_[cm⁻¹,km/mol]": [[859, 139], [877, 243], [1273, 124], [1413, 202], [1724, 306]], "atoms_Å": "Si 0.000 0.000 0.000; C -0.330 -0.957 1.570; H -0.618 -1.984 1.351; H -1.130 -0.488 2.147; H 0.568 -0.967 2.195; C 0.634 1.692 0.518; H -0.066 2.232 1.160; H 0.885 2.331 -0.332; H 1.552 1.546 1.094; C 1.338 -0.781 -1.044; H 1.097 -1.814 -1.285; H 1.469 -0.229 -1.978; H 2.290 -0.755 -0.506; C -2.032 1.629 -1.162; N -1.486 0.312 -0.927; C -2.135 -0.797 -1.421; C -3.391 -0.572 -2.212; N -1.607 -1.931 -1.167; C -2.201 -3.150 -1.643; H -1.378 2.376 -0.723; H -2.117 1.859 -2.229; H -3.022 1.758 -0.712; H -4.131 -0.029 -1.622; H -3.826 -1.516 -2.528; H -3.186 0.028 -3.101; H -3.217 -3.311 -1.262; H -1.596 -3.993 -1.306; H -2.246 -3.206 -2.739"}}, {"species": "SiMe3", "name": "trimethylsilicon", "formula": "C3H9Si", "spin": "doublet", "⟨S²⟩_in_ωB97M-V": 0.751, "starts_relaxed": {"by the learned potential": 16, "by DFT, until clearly higher": 1}, "in_PBE0-D3(BJ)": {"bonds_to_the_centre": [{"ligand": "Me", "count": 3, "distances_Å": {"Si–C": 1.879}, "bond_order": 0.93, "relaxed_force_constant_N_per_m": 273, "ligand's_intrinsic_charge_e": -0.28}], "angles_degrees": {"C–Si–C": [110]}, "centre's_charge_e": {"intrinsic": 0.85, "Bader": 2.1}, "centre's_intrinsic_spin_population": 0.89, "dipole_moment_D": 0.73, "highest_filled_level_eV": -5.2, "orbital_gap_eV": 3.71, "zero_point_energy_kJ_per_mol": 287.4, "entropy_at_298_K_J_per_mol_K": 337, "strongest_harmonic_infrared_bands_[cm⁻¹,km/mol]": [[725, 30], [860, 192], [1261, 46], [3029, 30], [3112, 22]], "atoms_Å": "Si 0.000 0.000 0.000; C 0.054 0.152 1.872; H -0.564 -0.611 2.349; H 1.072 0.048 2.250; H -0.323 1.133 2.182; C 1.090 1.308 -0.794; H 0.731 2.309 -0.529; H 1.080 1.225 -1.882; H 2.124 1.222 -0.457; C -1.767 0.159 -0.618; H -2.412 -0.603 -0.177; H -2.173 1.140 -0.350; H -1.819 0.059 -1.704"}}, {"species": "Me-amd", "name": "the neutral radical of the N,N'-dimethylacetamidinato ligand", "formula": "C4H9N2", "smiles": "C[N]C(C)=NC", "spin": "doublet", "⟨S²⟩_in_ωB97M-V": 0.786}], "notes_on_the_results": {"doubts": ["The DFT code warned of Me-amd in CCSD(T) (reference not lowest), so that method's value is less sure."]}, "run_times": ["search over shapes, conformers and spins, with the learned potential OrbMol-v2, 3 runs (13 to 28 atoms): 18 to 209 s each on 4 vCPUs (AMD EPYC).", "PBE0-D3(BJ) relaxations and vibrations, in the DFT code (28 atoms): 144 s on 16 vCPUs (AMD EPYC).", "single points in four functionals, with PBE0's charges and bond orders, in the DFT code (28 atoms): 129 s on 16 vCPUs (AMD EPYC).", "PBE0-D3(BJ) relaxations and vibrations, in the DFT code, 2 runs (13 to 15 atoms): 30 to 69 s each on 4 vCPUs (AMD EPYC).", "single points in four functionals, with PBE0's charges and bond orders, in the DFT code, 2 runs (13 to 15 atoms): 47 to 68 s each on 4 vCPUs (AMD EPYC).", "CCSD(T) in a triple-zeta basis, and MP2 in a quadruple-zeta one, in the DFT code (28 atoms): 32 s on one H200.", "CCSD(T) in a triple-zeta basis, and MP2 in a quadruple-zeta one, in the DFT code, 3 runs (13 to 15 atoms): 43 to 522 s each on 16 vCPUs (AMD EPYC).", "PBE0-D3(BJ) single points of the two unrelaxed fragments, in the DFT code (15 atoms): 7 s on 8 vCPUs (AMD EPYC)."]}